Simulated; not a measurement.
{"formula": "GaC4N2H4Cl3", "space_group": "C2/c", "property": "electronic permittivity and Born charges", "method": {"name": "HSE06 perturbation theory, with the ions held, on the structure from r²SCAN+rVV10", "program": "dft", "known_error": "In our tests of HSE06 on 19 crystals without moments, the electronic permittivity was typically 2% from the measured one, and at worst 35% too low, but no tested crystal was molecular or hydrogen-bonded."}, "notes": ["The indices and the reflectance, at normal incidence, hold well below the gap and above the vibrations, and the polarisability is by Clausius and Mossotti's relation. A single permittivity is a mean over directions, and the single index and the reflectance follow from the mean electronic permittivity. The principal indices are listed lowest first, and the birefringence is their spread.", "Tensors have x along a and y in the plane of a and b, and a Born tensor is that of the atom at its site's listed position, with a row for each direction of the field. An element's sites are numbered in the structure's order.", "The structure's stability wasn't tested in HSE06.", "The remaining notes are on the crystal's structure and ground state.", "The gap in r²SCAN+rVV10 is typically 20 to 30% too narrow, by our tests."], "structure": {"cell": {"a": 10.996, "b": 6.298, "c": 11.473, "beta": 101.4}, "sites": [["Ga", "4e", 0, 0.2205, 0.25], ["C", "8f", 0.1699, 0.0883, 0.4858], ["C", "8f", 0.2367, 0.3966, 0.4139], ["N", "8f", 0.1572, 0.2345, 0.4002], ["H", "8f", 0.1062, 0.0445, 0.9737], ["H", "8f", 0.2259, 0.4844, 0.8446], ["Cl", "4e", 0, 0.8728, 0.25], ["Cl", "8f", 0.1098, 0.3799, 0.135]], "relaxed_in": "r²SCAN+rVV10", "starting_structure": "a measured one from the Crystallography Open Database"}, "values": {"electronic_permittivity": 2.84, "refractive_index": 1.68, "principal_refractive_indices": [1.628, 1.678, 1.745], "birefringence": 0.117, "reflectance_below_the_gap": 0.065, "electronic_polarisability_Å3_per_formula_unit": 17.7, "electronic_permittivity_tensor": [[2.77, 0, 0.18], [0, 2.82, 0], [0.18, 0, 2.92]], "born_charges_e": [{"site": "Ga", "mean": 2.97, "tensor": [[3.0, 0, 0.47], [0, 2.57, 0], [0.47, 0, 3.32]]}, {"site": "C1", "mean": 0.05, "tensor": [[0.24, -0.12, 0.25], [0.27, 0.05, 0.69], [-0.28, -0.09, -0.15]]}, {"site": "C2", "mean": 0.04, "tensor": [[-0.06, -0.03, -0.37], [-0.47, -0.05, -0.53], [0.16, 0.19, 0.23]]}, {"site": "N", "mean": -0.52, "tensor": [[-0.61, 0.08, -0.34], [0.12, -0.14, -0.17], [-0.31, -0.12, -0.81]]}, {"site": "H1", "mean": 0.18, "tensor": [[0.13, -0.03, -0.03], [-0.01, 0.16, 0.04], [0.03, 0.02, 0.25]]}, {"site": "H2", "mean": 0.19, "tensor": [[0.18, -0.03, 0.06], [-0.03, 0.18, -0.04], [0, 0.01, 0.2]]}, {"site": "Cl1", "mean": -0.93, "tensor": [[-0.69, 0, -0.09], [0, -1.33, 0], [-0.05, 0, -0.77]]}, {"site": "Cl2", "mean": -0.95, "tensor": [[-1.04, -0.2, 0.24], [-0.22, -0.82, 0.18], [0.19, 0.12, -0.99]]}]}, "ground_state": {"method": "r²SCAN+rVV10", "program": "dft", "energy_above_hull_meV_per_atom": 205, "magnetic_order": "none"}, "run_times": {"this_property": ["HSE06 single point (28 atoms, 9 k-points): 9 s on 16 vCPUs (AMD EPYC).", "HSE06 DFPT permittivity and Born charges with their ground state (28 atoms, 9 k-points, further k-points of its own for the field's response): 84 s on 16 vCPUs (Intel Xeon).", "Together these used 25 vCPU-minutes."]}}